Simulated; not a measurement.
{"formula": "K2PdBi2", "space_group": "Cmcm", "property": "relaxed structure and formation energy", "method": {"name": "r²SCAN+rVV10", "program": "dft", "known_error": "On compounds with a large volume per atom in our tests, it missed measured formation enthalpies by 0.06 eV per atom and volumes by 1.7% on average. Its competing phases and elements may have used any of our builds. Put on one zero, their energies agreed within 0.13 meV per atom in nine of ten, but about one magnetic run in fifty ended in another state."}, "notes": ["A learned potential took the relaxation's first steps, and DFT finished it. No distortion of lower symmetry was looked for, except any that an order of spins or orbitals brings, so the crystal may be unstable against one.", "The values with spin–orbit coupling rest on a further run, with no atom moved. All the others leave it out.", "The hull is built from a list of measured and predicted phases of these elements, in the same method. Most of those were relaxed by a learned potential and then loosely by DFT, which in a few left the potential's cell as it was.", "In our tests the cohesive energies of 22 transition metals missed by 0.4 eV per atom on average, and a compound carries its elements' errors in proportion.", "Without spin–orbit coupling, which lowers free atoms of Tl, Pb, Bi and Po, the cohesive energy is too high.", "A label such as K1 counts that element's sites, in the structure's order.", "The formation energy is relative to bcc K, fcc Pd (ferromagnetic in r²SCAN+rVV10, unlike the real metal; the moments lower that metal by about 10 meV per Pd atom) and rhombohedral Bi.", "Our list of phases has no other structure of this formula, so none was compared.", "Without spin–orbit coupling, the gap in r²SCAN+rVV10 of a compound of Pb, Bi or Po can be far wider than the real one, as it is in PbTe and Bi₂Te₃."], "caution": "Some of these results are doubtful; see the notes after them.", "values": {"formation_energy_eV_per_atom": -0.455, "energy_above_hull_meV_per_atom": 0, "cohesive_energy_eV_per_atom": 2.73, "band_gap_eV": 0.47, "gap_is_direct": true, "least_direct_gap_eV": 0.47, "density_g_per_cm3": 6.0, "volume_Å3_per_atom": 33.34, "magnetic_order": "none", "formation_energy_with_spin_orbit_eV_per_atom": -0.447, "band_gap_with_spin_orbit_eV": 0.4, "least_direct_gap_with_spin_orbit_eV": 0.61, "dimensions_of_bonding": 3, "is_polar": false, "nearest_neighbours_Å": {"Pd–Bi": 2.74, "K–Pd": 3.21, "K–Bi": 3.54}, "neighbours": {"K1": "2 Pd at 3.21 Å (60° apart), 6 Bi (2 at 3.54 and 4 at 3.73 Å) and 4 K (2 at 3.78 and 2 at 4.46 Å)", "K2": "6 Bi (2 at 3.71 and 4 at 3.82 Å), 6 K (2 at 3.78, 2 at 4.33 and 2 at 4.46 Å) and 4 Pd at 4.15 Å [2 more Bi at 4.49 Å]", "Pd": "4 Bi at 2.74 Å, 2 K at 3.21 Å and 2 Pd at 3.22 Å", "Bi": "2 Pd at 2.74 Å, 1 Bi at 2.99 Å and 6 K at 3.54 to 3.82 Å [1 more K at 4.49 Å]"}, "lowest_mixture_of_other_formulas": [{"formula": "KPdBi", "space_group": "Cmcm", "share_of_atoms": 0.6, "formation_energy_eV_per_atom": -0.424, "structure_is_by_analogy": true}, {"formula": "KBi", "space_group": "P2_1/c", "share_of_atoms": 0.4, "formation_energy_eV_per_atom": -0.477, "structure_is_from": "the Materials Project"}], "energy_above_that_mixture_meV_per_atom": -10}, "structure": {"cell": {"a": 7.07, "b": 14.648, "c": 6.439}, "sites": [["K", "4c", 0, 0.19, 0.25], ["K", "4c", 0, 0.5989, 0.25], ["Pd", "4a", 0, 0, 0], ["Bi", "8g", 0.2113, 0.8877, 0.25]], "relaxed_in": "r²SCAN+rVV10", "before_relaxation": {"source": "a calculated one, made by putting other elements into a structure from the Materials Project or the Crystallography Open Database and relaxing it with the learned potential PET-OMat", "space_group": "Cmcm", "cell": {"a": 7.214, "b": 14.984, "c": 6.633}, "sites": [["K", "4c", 0, 0.1927, 0.25], ["K", "4c", 0, 0.5978, 0.25], ["Pd", "4a", 0, 0, 0], ["Bi", "8g", 0.2111, 0.8921, 0.25]]}}, "notes_on_the_results": {"notes": ["With a gap as narrow as this crystal's, r²SCAN+rVV10 can put the wrong valley lowest, as it does in Ge.", "The relaxed crystal is itself among the listed phases, one built by analogy with a form of Cs₂PdBi₂.", "No moments survive from a start with parallel spins.", "The band gap is direct, at a point near k = (0.48, 0, 0). The valence bands are as high at the zone-boundary point k = (0, 1, 0.5), to within 0.01 eV. Here k is in the reciprocal axes of the conventional cell.", "Spin–orbit coupling changes the gap by at most a third, and on average narrows the direct gaps by under a third of the least one, so the bands are taken not to be inverted by it."]}, "run_times": {"relaxation_and_ground_state": ["The learned potential PET-MAD, first guess at the structure, which DFT may not use (10 atoms): 12 s on 4 vCPUs (AMD EPYC).", "r²SCAN+rVV10 single point, 4 runs (10 atoms): from 7 s (36 k-points) to 77 s (36 k-points, spin-polarised) on 4 vCPUs (AMD EPYC), summing to 1.8 min.", "r²SCAN+rVV10 relaxation, 3 runs (10 atoms): from 30 s (36 k-points, 8 steps) to 51 s (75 k-points, 6 steps) on 4 vCPUs, summing to 1.9 min.", "r²SCAN+rVV10 single point with band energies, 4 runs (10 atoms, 90 k-points): from 11 s (bands at 19 k-points) to 25 s (bands at 93 k-points) on 4 vCPUs, summing to 68 s.", "r²SCAN+rVV10+SOC single point with band energies (10 atoms, 36 k-points, bands at 10 k-points): 24 s on 4 vCPUs (AMD EPYC 9R45).", "r²SCAN+rVV10+SOC single point with band energies (10 atoms, 36 k-points, with a search for the band edges over many further k-points): 19 s on 16 vCPUs (Intel Xeon).", "Together these used 27 vCPU-minutes."]}}